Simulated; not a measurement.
{"formula": "Na2WO4", "space_group": "Fd-3m", "property": "effective masses", "method": {"name": "r²SCAN without spin–orbit coupling or phonons, as the bare bands' conductivity masses, averaged over each edge's carriers at 300 K", "program": "The DFT code and BoltzTraP2 26.3.1"}, "notes": ["The distance to the next band is the least at one k-point, among the states within 0.1 eV of the edge.", "Coordinates of k are in the reciprocal axes of the conventional cell.", "The remaining notes are on the crystal's structure and ground state.", "In a wide-gap oxide of Ti, V, Nb, Ta, Mo or W, the gap in r²SCAN is typically 0 to 15% below the measured edge of absorption, by our tests."], "caution": "Some of these results are doubtful; see the notes after them.", "values": {"electron_mass_mₑ": 8.4, "electron_density_of_states_mass_mₑ": 19, "effective_density_of_conduction_states_at_300_K_per_cm3": 2.1e+21, "conduction_bottom_at": "near k = (0.59, 0, 0)", "distance_to_the_next_conduction_band_eV": 0.0, "hole_mass_mₑ": 6.8, "hole_density_of_states_mass_mₑ": 13, "effective_density_of_valence_states_at_300_K_per_cm3": 1.1e+21, "valence_top_at": "Γ", "distance_to_the_next_valence_band_eV": 0.0}, "structure": {"origin_choice": 2, "cell": {"a": 9.089}, "sites": [["Na", "16c", 0, 0, 0], ["W", "8b", 0.375, 0.375, 0.375], ["O", "32e", 0.2617, 0.2617, 0.2617]], "relaxed_in": "r²SCAN", "starting_structure": "a measured one from the Crystallography Open Database"}, "ground_state": {"method": "r²SCAN", "program": "dft", "energy_above_hull_meV_per_atom": 0, "magnetic_order": "none"}, "notes_on_the_results": {"notes": ["Three bands meet at the valence top.", "HSE06 puts the conduction bottom at Γ, so the electrons' masses may differ from these.", "The remaining notes are on the crystal's structure and ground state.", "Learned potentials relaxed some other structures of this formula and put them higher, and DFT didn't calculate them, so one may still be lower."], "on_the_method": {"known_error": "We have no test on bands as narrow as its electrons' and holes', whose masses depend strongly on the functional, and whose real carriers often hop as small polarons."}}, "run_times": {"this_property": ["r²SCAN single point with band energies, 3 runs (14 atoms, 4×4×4 k-mesh): from 4 s (bands at 20 k-points) to 7 s (bands at 68 k-points) on 4 vCPUs (AMD EPYC), summing to 17 s.", "r²SCAN single point with band energies, 3 runs (14 atoms, 4×4×4 k-mesh): from 6 s (bands at 120 k-points) to 12 s (bands at 320 k-points) on 16 vCPUs (AMD EPYC), summing to 27 s.", "BoltzTraP2, band interpolation and Boltzmann transport (14 atoms, 14 bands, 172 irreducible k-points): 8 s on 4 vCPUs (Intel Xeon).", "Together these used 8.9 vCPU-minutes."]}}